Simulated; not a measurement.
{"formula": "C9H6CrO3", "space_group": "P2_1/m", "property": "point defect", "of": {"defect": "C vacancy", "site": ["C", "4f", 0.1053, 0.1192, 0.7369]}, "method": {"name": "HSE06 supercell at one k-point, with the atoms held where r²SCAN+rVV10 left them after a search in PBEsol, and corrected for its size", "program": "VASP 6.6.1, with our DFT code for the band gap and the permittivities, and pydefect 0.10.1 for the correction"}, "notes": ["Charges from +2 to −2 were calculated, in a supercell of 114 atoms whose images lie 9.4 Å apart. There, at one mean-value k-point, away from Γ, VASP relaxed ten defect structures with PBEsol, and then, with r²SCAN+rVV10, the best at each charge that the defect held. A relaxation stops, often at its first step in the second functional, once it is predicted to gain under 4 meV more in the first or 8 meV in the second, and that gain is counted. One that runs out of steps may have up to 50 meV left. The size correction (after Kumagai and Oba) uses a static permittivity of 3.6 to 3.9 by axis. Of three sites it is on the one that is lowest at a charge of 0, by 0.01 and 1.16 eV in PBEsol. Its other charges were started only there, and on another site its levels may differ. Of the five sites that C has, only three were calculated.", "Only the nearest neighbours are listed, so longer bonds may be left out.", "In such a compound of Cr, HSE06's gap may be too wide as well as too narrow, and the levels' depths err with it.", "The remaining notes are on the crystal's structure and ground state.", "In a crystal of molecules, the gap in r²SCAN+rVV10 was typically 35 to 45% narrower than by G₀W₀ in our tests."], "caution": "Some of these results are doubtful; see the notes after them.", "structure": {"cell": {"a": 5.878, "b": 10.782, "c": 6.422, "beta": 99.8}, "sites": [["Cr", "2e", 0.1669, 0.25, 0.4828], ["H", "4f", 0.1074, 0.0187, 0.7316], ["H", "4f", 0.2559, 0.6345, 0.3968], ["H", "4f", 0.4698, 0.1351, 0.8642], ["C", "2e", 0.944, 0.25, 0.2491], ["C", "4f", 0.099, 0.6843, 0.3358], ["C", "4f", 0.1053, 0.1192, 0.7369], ["C", "4f", 0.3115, 0.1851, 0.8108], ["C", "4f", 0.3252, 0.1347, 0.3592], ["O", "2e", 0.7957, 0.25, 0.1048], ["O", "4f", 0.4275, 0.0631, 0.2759]], "relaxed_in": "r²SCAN+rVV10", "starting_structure": "a measured one from the Crystallography Open Database"}, "values": {"host_band_gap_eV": 4.17, "stable_charges": null, "transition_levels": [{"charges": "0/-2", "above_valence_band_eV": null, "below_conduction_band_eV": null}]}, "ground_state": {"method": "r²SCAN+rVV10", "program": "our DFT code", "energy_above_hull_meV_per_atom": 354, "magnetic_order": "none"}, "notes_on_the_results": {"notes": ["VASP then ran HSE06 on three of the defect's structures and on the perfect cell, with the atoms held. Those are the states that were stable in r²SCAN or might become so, and the hybrid hasn't tested any other charge. The valence-band top is the perfect cell's highest level, moved by r²SCAN's step from its k-point to the true top, and the gap of 4.2 eV is HSE06's by our DFT code.", "The study in r²SCAN has these doubts. At a charge of −2, but for the move of the conduction-band bottom to HSE06's, electrons are bound hardly more deeply than in the perfect crystal, if at all, and may lie on the host. So that charge isn't counted. Whether a charge more negative than 0 is stable isn't known, since that turns on an energy that this method can't give. The hybrid ran only on its structures, so a level beside a charge of −2 isn't settled here either.", "As the Fermi level rises through the gap, the defect's charge seems to go from 0 to −2. (0/−2) isn't settled, and came out 3.37 eV above the valence-band top and 0.80 eV below the conduction-band bottom. It takes more than one electron at once (negative U), and there the charge −1 lies 0.15 eV higher. No positive state was found to be stable in the gap.", "Counting from the valence-band top, the study from r²SCAN+rVV10's energies, in the same gap, has (0/−2) at 3.18 eV. Not all of that study's levels are settled.", "At a charge of 0, one H atom nearby moves 1.7 Å, into the empty site, and then has 1 C at 1.09 Å, while one other H atom moves 1.6 Å, and 3 atoms have between them formed 1 C–H bond of 1.09 Å and 1 C–C bond of 1.48 Å. At a charge of −2, one H atom nearby moves 2.0 Å away from the site, and then has 1 C at 1.14 Å, while one other H atom moves 1.0 Å towards the site, and 4 atoms have between them formed 1 C–H bond of 1.14 Å and 1 C–C bond of 1.42 Å."], "on_the_method": {"known_error": "This sort of defect wasn't checked systematically, but donors' levels deeper than 0.1 eV were 0.3 eV from measured ones on average, and anion vacancies' 0.5 eV."}}, "run_times": {"this_property": ["Our DFT code, r²SCAN single point, 2 runs (38 atoms): 7 s (36 k-points) and 11 s (108 k-points) on 16 vCPUs (AMD EPYC).", "Our DFT code, r²SCAN single point with band energies, 3 runs (38 atoms): from 8 s (36 k-points, bands at 38 k-points) to 16 s (36 k-points, bands at 87 k-points) on 16 vCPUs, summing to 35 s.", "Our DFT code, HSE06 single point with band energies (38 atoms, 20 k-points, bands at 2 k-points): 2.6 min on 16 vCPUs (Intel Xeon).", "Our DFT code, r²SCAN DFPT Γ-point phonons, permittivity and Born charges with their ground state (38 atoms, 36 k-points, further k-points of its own for the field's response): 2.1 min on 16 vCPUs (Intel Xeon).", "pydefect, finite-size charge corrections, 12 runs: 2 to 3 s each on 4 vCPUs, summing to 28 s.", "Its runs, timed or not, include those on the perfect crystal, and the semilocal search for the defect's structures."]}}